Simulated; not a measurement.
{"formula": "NaCuScCl5", "space_group": "C2/c", "property": "band gap", "method": {"name": "HSE06, without phonons or spin–orbit coupling, but for the values that name the coupling", "program": "dft", "known_error": "In our tests on 80 compounds of Cu or Ag, HSE06 missed the measured gap by 0.35 eV on average, and was usually too narrow."}, "notes": ["The remaining notes are on the crystal's structure and ground state.", "r²SCAN binds monovalent Cu in halides too weakly against divalent Cu and the metal, by 0.3 to 0.5 eV for each Cu atom in our tests against measurement. So it makes the real CuCl, CuBr and CuI unstable, and halides with less Cu too stable."], "structure": {"cell": {"a": 8.002, "b": 11.24, "c": 9.289, "beta": 112.68}, "sites": [["Na", "4e", 0, 0.3681, 0.25], ["Cu", "4e", 0, 0.6926, 0.25], ["Sc", "4a", 0, 0, 0], ["Cl", "4e", 0, 0.0909, 0.25], ["Cl", "8f", 0.1362, 0.1899, 0.627], ["Cl", "8f", 0.1855, 0.4307, 0.9443]], "relaxed_in": "r²SCAN", "starting_structure": "a calculated one from the Alexandria database"}, "values": {"band_gap_eV": 3.16, "gap_type": "direct", "valence_top_at": "Γ", "conduction_bottom_at": "Γ", "least_direct_gap_eV": 3.16, "band_gap_with_spin_orbit_eV": 3.14}, "ground_state": {"method": "r²SCAN", "program": "dft", "energy_above_hull_meV_per_atom": 35, "band_gap_eV": 1.69, "magnetic_order": "none"}, "notes_on_the_results": {"notes": ["The gap with spin–orbit coupling is HSE06's, less the 0.02 eV that the coupling takes from the gap in r²SCAN on this structure."]}, "run_times": {"this_property": ["HSE06 single point with band energies (16 atoms, 24 k-points, bands at 2 k-points): 38 s on 16 vCPUs (Intel Xeon).", "r²SCAN+SOC single point with band energies (16 atoms, 24 k-points, with a search for the band edges over many further k-points): 23 s on 16 vCPUs (Intel Xeon).", "Together these used 16 vCPU-minutes.", "Of these, the runs added for a study of the band edges with spin–orbit coupling (methods run: r²SCAN+SOC) used 6.1 vCPU-minutes.", "A calculation may also rest on runs that weren't added for it."]}}